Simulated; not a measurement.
{"material": "amorphous Si₉₁O₉ at 2.335 g/cm³", "family": "covalent amorphous films", "design": {"base": "Si", "second": "O", "second_percent": 9, "third": null, "third_percent": 0, "fourth": null, "fourth_percent": 0, "packing": 99}, "nominal_atomic_percent": {"O": 9.0, "Si": 91.0}, "method": "One cell of this glass, which learned potentials quenched from the melt and DFT then relaxed. One cell's values scatter about the glass's. Springs hindered gas molecules from forming while it was hot, and where there is Si they also hinder any O from bonding to C or H. The density is an input. So fast a quench leaves far more dangling bonds than a real film has, and the composition may really crystallise or unmix. VASP then calculated the cells in r²SCAN+rVV10 at one k-point, without spin. A cell counts as relaxed if no force is over 0.15 eV/Å. A learned potential proposes how the ions follow a strain or a field, and directions in which it slides are pinned. That can leave one cell's modulus a fifth too high. The moduli are Voigt's averages, an upper bound. Neighbours are counted within 0.4 Å of the sum of their covalent radii but not across four-membered rings, and their means are over the atoms other than hydrogen. The mean bond length averages each kind of bond's median, and leaves out bonds to hydrogen. The formation energy is from the elements' crystals and molecules, whose runs had their own cutoff and k-meshes, with no correction. The electrons' responses are plain r²SCAN's. The spectrum is of independent electrons on a finer mesh, with the empty bands raised by HSE06's shift. The index is at 633 nm, from ε∞ in a finite field, with that spectrum's dispersion. A defect's absorption can pull a cell's index below √ε∞.", "check_against_measurements": {"summary": "Against measurements on deposited films, at their measured densities, this method's mean error, and its root-mean-square error in a change, were: Young's modulus 15% high and 31% (9 cases, and 4 with no value); index 31% high and 76% (10 cases, and 7 with no value); dielectric constant κ 4% low and 23% (13 cases, and 1 with no value). Over amorphous materials of all sorts, they were 1% high and 2% for 50 bond lengths, and 1% high and 13% for 53 coordination numbers. The index did no better than predicting no change. No formation energy or thermal conductivity was compared.", "properties": {"Young's modulus": {"bar": "missed, with an error in a change of 31%, against a bar of 22% and 143% for predicting no change", "least_change_taken_as_resolved": "37%"}, "dielectric constant κ": {"bar": "missed, with an error in a change of 23%, against a bar of 15% and 40% for predicting no change", "least_change_taken_as_resolved": "27%"}, "mean bond length": {"bar": "missed, with an error in a change of 2.7% among films, against a bar of 2% and 22% for predicting no change", "least_change_taken_as_resolved": "4%"}, "mean coordination number": {"bar": "missed, with an error in a change of 13% (15% among films), against a bar of 10% and 69% for predicting no change", "least_change_taken_as_resolved": "17%"}}, "failed": {"refractive index": "an error in a change of 76%, against a bar of 3.5% and 18% for predicting no change"}}, "atoms_in_the_cell": {"O": 9, "Si": 91}, "density_g_per_cm3": 2.335, "youngs_modulus_gpa": 113.81, "mean_coordination": 3.82, "mean_bond_length_angstrom": 2.291, "formation_energy_ev_per_atom": -0.136, "pressure_gpa": 0.587, "bulk_modulus_gpa": 75.547, "shear_modulus_gpa": 45.564, "hse06_gap_between_levels_at_gamma_ev": 0.133, "failures": ["It gave no response to a field. Its gap in r²SCAN is under 0.25 eV, which is too narrow for a finite field."], "structure_from_the_learned_potential": {"cubic_cell_side_angstrom": 12.429, "positions_angstrom": {"O": [[0.836, 5.055, 0.403], [3.994, 0.809, 8.943], [1.052, 4.424, 10.32], [1.72, 2.342, 8.742], [2.036, 0.505, 10.643], [11.64, 3.086, 9.083], [11.098, 4.767, 11.345], [3.379, 2.78, 10.653], [0.975, 4.679, 7.744]], "Si": [[8.52, 0.378, 1.714], [8.096, 3.967, 1.255], [8.478, 4.187, 9.657], [6.619, 7.964, 5.404], [3.475, 0.347, 5.581], [8.864, 7.713, 1.959], [6.808, 5.029, 8.213], [0.022, 8.876, 0.657], [4.755, 9.107, 6.377], [7.375, 3.159, 11.561], [5.984, 10.842, 3.173], [11.984, 8.667, 9.328], [0.876, 6.764, 4.021], [6.71, 11.702, 12.063], [2.676, 6.075, 5.323], [8.25, 4.968, 4.495], [9.131, 2.84, 4.647], [9.54, 2.443, 2.335], [9.294, 7.491, 7.279], [3.872, 7.947, 4.532], [8.183, 8.548, 10.5], [5.639, 2.66, 4.049], [7.386, 1.335, 4.944], [10.384, 11.858, 11.031], [10.727, 2.458, 6.263], [3.471, 6.203, 9.313], [3.222, 9.804, 10.099], [2.556, 9.511, 3.31], [0.964, 10.431, 4.766], [1.936, 6.04, 7.539], [0.721, 3.617, 8.95], [0.166, 3.289, 4.938], [2.545, 3.848, 4.727], [8.516, 6.1, 0.324], [0.922, 8.111, 7.538], [11.753, 2.123, 1.539], [5.437, 8.515, 0.183], [5.083, 12.133, 1.392], [7.067, 1.061, 10.575], [2.788, 1.583, 9.729], [4.158, 2.634, 5.89], [5.257, 11.207, 5.462], [1.035, 11.015, 0.514], [5.414, 10.116, 10.816], [2.58, 0.584, 3.426], [2.866, 9.502, 7.79], [6.595, 6.808, 11.506], [10.181, 8.114, 5.224], [7.991, 11.78, 3.773], [10.003, 7.511, 9.472], [4.294, 1.758, 2.377], [6.508, 9.093, 8.957], [0.016, 8.447, 5.416], [9.791, 5.668, 10.866], [2.923, 11.275, 1.878], [8.359, 9.666, 5.113], [6.719, 0.114, 6.837], [6.658, 8.731, 2.172], [6.409, 4.689, 2.954], [9.867, 6.391, 3.644], [5.615, 1.205, 8.671], [11.658, 11.901, 4.186], [5.716, 7.032, 3.424], [5.193, 3.371, 7.95], [9.187, 0.759, 9.539], [8.787, 10.332, 11.904], [0.647, 4.022, 1.664], [1.592, 7.852, 2.078], [0.194, 5.324, 11.377], [5.566, 4.607, 11.735], [0.002, 12.045, 7.688], [3.487, 7.263, 0.706], [11.877, 5.035, 3.47], [10.369, 11.455, 2.274], [2.924, 3.68, 2.325], [1.615, 11.338, 10.765], [10.189, 9.415, 1.183], [11.623, 0.039, 0.53], [12.039, 10.964, 9.651], [1.952, 11.381, 6.685], [7.643, 6.121, 6.404], [8.282, 9.631, 7.483], [4.438, 5.173, 1.302], [2.712, 7.658, 10.955], [4.165, 4.087, 9.968], [5.757, 6.86, 9.241], [0.434, 7.619, 11.161], [10.713, 0.098, 6.267], [0.36, 1.41, 3.52], [10.098, 2.764, 8.58], [8.858, 11.871, 7.622]]}}, "structure_relaxed_by_dft": {"cubic_cell_side_angstrom": 12.429, "positions_angstrom": {"O": [[0.866, 5.094, 0.412], [3.998, 0.765, 8.945], [1.072, 4.425, 10.32], [1.745, 2.336, 8.732], [2.031, 0.493, 10.632], [11.671, 3.056, 9.105], [11.131, 4.8, 11.352], [3.397, 2.756, 10.645], [0.97, 4.669, 7.735]], "Si": [[8.524, 0.361, 1.753], [8.082, 3.993, 1.281], [8.499, 4.172, 9.677], [6.634, 8.003, 5.452], [3.453, 0.348, 5.551], [8.852, 7.755, 1.954], [6.822, 4.997, 8.233], [0.018, 8.876, 0.644], [4.766, 9.111, 6.414], [7.379, 3.176, 11.583], [5.95, 10.84, 3.194], [11.97, 8.673, 9.31], [0.864, 6.758, 4.022], [6.753, 11.684, 12.06], [2.685, 6.088, 5.304], [8.259, 4.992, 4.508], [9.133, 2.851, 4.674], [9.528, 2.434, 2.361], [9.322, 7.467, 7.28], [3.866, 7.977, 4.531], [8.159, 8.555, 10.446], [5.646, 2.676, 4.047], [7.359, 1.368, 5.013], [10.389, 11.887, 11.037], [10.732, 2.454, 6.295], [3.46, 6.185, 9.311], [3.24, 9.795, 10.083], [2.541, 9.512, 3.304], [0.957, 10.431, 4.762], [1.928, 6.032, 7.53], [0.744, 3.607, 8.951], [0.143, 3.302, 4.962], [2.533, 3.855, 4.725], [8.512, 6.116, 0.328], [0.897, 8.092, 7.529], [11.746, 2.156, 1.525], [5.427, 8.524, 0.196], [5.097, 12.115, 1.374], [7.074, 1.069, 10.589], [2.797, 1.561, 9.721], [4.15, 2.642, 5.884], [5.209, 11.193, 5.457], [1.065, 11.005, 0.495], [5.428, 10.121, 10.795], [2.556, 0.605, 3.402], [2.849, 9.467, 7.795], [6.565, 6.818, 11.519], [10.156, 8.143, 5.206], [7.925, 11.841, 3.811], [9.997, 7.494, 9.471], [4.328, 1.735, 2.378], [6.447, 9.081, 8.889], [12.426, 8.45, 5.408], [9.806, 5.667, 10.886], [2.935, 11.28, 1.873], [8.375, 9.741, 5.132], [6.687, 0.083, 6.851], [6.644, 8.754, 2.18], [6.37, 4.713, 2.956], [9.863, 6.409, 3.625], [5.617, 1.168, 8.688], [11.652, 11.895, 4.15], [5.743, 7.076, 3.485], [5.21, 3.339, 7.942], [9.179, 0.766, 9.526], [8.793, 10.319, 11.872], [0.659, 4.042, 1.657], [1.576, 7.843, 2.082], [0.235, 5.35, 11.374], [5.553, 4.612, 11.715], [12.395, 11.92, 7.637], [3.487, 7.261, 0.732], [11.867, 5.034, 3.48], [10.41, 11.501, 2.198], [2.918, 3.638, 2.322], [1.642, 11.318, 10.754], [10.199, 9.436, 1.172], [11.687, 0.062, 0.507], [12.039, 10.959, 9.683], [1.97, 11.355, 6.684], [7.649, 6.123, 6.43], [8.304, 9.605, 7.506], [4.422, 5.145, 1.289], [2.727, 7.655, 10.962], [4.169, 4.066, 9.951], [5.752, 6.827, 9.244], [0.452, 7.643, 11.145], [10.687, 0.073, 6.243], [0.34, 1.431, 3.521], [10.123, 2.762, 8.606], [8.84, 11.858, 7.612]]}}, "run_times": ["melt and quenches on learned NEPs in LAMMPS, and an anneal on PET-MAD-S 1.6, 6 runs (100 atoms): 3,425 to 4,601 s each on 4 vCPUs (AMD EPYC).", "r²SCAN+rVV10 relaxation in VASP, 6 runs (100 atoms): 593 to 1,675 s each on 16 vCPUs (AMD EPYC).", "r²SCAN response to a field in VASP, with no result, 3 runs: 135 to 220 s each on 16 vCPUs (AMD EPYC).", "r²SCAN+rVV10 elastic constants in VASP, 6 runs (100 atoms): 943 to 2,263 s each on 16 vCPUs (AMD EPYC).", "HSE06 levels in VASP, 4 runs (100 atoms): 116 to 180 s each on 16 vCPUs (AMD EPYC, Intel Xeon).", "r²SCAN optical spectrum in VASP, 4 runs (100 atoms): 581 to 1,103 s each on 16 vCPUs (AMD EPYC, Intel Xeon).", "r²SCAN response to a field in VASP (100 atoms): 2,160 s on 16 vCPUs (AMD EPYC).", "r²SCAN+rVV10 force constants in VASP (100 atoms): 754 s on 16 vCPUs (Intel Xeon)."]}